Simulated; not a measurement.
{"material": "amorphous Al₇₄Y₁₅Ti₁₁ oxide", "nominal_atomic_percent": {"Al": 28.96, "O": 60.86, "Ti": 4.31, "Y": 5.87}, "how_its_cells_were_made": "The learned potential PET-MAD-S 1.6 cooled 6 melts of about 98 atoms (starting temperature 2900 to 3400 K) at 63 to 75 K/ps, with its pressure corrected to DFT's, to 45% of their starting temperature, and then to 300 K in a few ps. VASP, in r²SCAN+rVV10 without spin, then relaxed each glass's atoms and volume at 0 K. Springs kept the hot anions from pairing. So fast a quench leaves more disorder than a real glass has, and the composition may really crystallise or unmix.", "cell": "Number 4 of 6. One cell's values scatter about the glass's.", "atoms_in_the_cell": {"Al": 28, "O": 59, "Ti": 4, "Y": 6}, "structure": {"method": "A learned potential's quench, last relaxed in r²SCAN+rVV10 by our DFT code.", "cubic_cell_side_angstrom": 10.472, "positions_angstrom": {"Al": [[0.82, 1.6, 6.7], [6.26, 6.94, 8.47], [7.99, 6.22, 3.64], [9.57, 0.48, 4.36], [1.91, 8.91, 6.43], [9.13, 6.58, 9.17], [2.82, 0.15, 2.03], [5.05, 5.76, 3.95], [10.05, 5.51, 1.86], [4.95, 1.83, 6.12], [1.02, 2.37, 3.77], [9.37, 8.56, 7.41], [3.72, 3.21, 8.8], [2.52, 4.44, 5.81], [7.24, 10.03, 0.67], [3.7, 8.48, 4.4], [4.18, 8.39, 7.81], [4.55, 0.34, 10.31], [7.28, 6.94, 0.88], [7.56, 9.13, 3.45], [6.62, 9.62, 6.4], [10.31, 4.35, 5.61], [3.08, 0.64, 8.22], [5.27, 4.27, 1.1], [5.31, 0.25, 3.34], [7.85, 5.8, 6.29], [5.05, 4.78, 6.65], [6.71, 2.55, 10.16]], "O": [[2.44, 7.84, 7.73], [8.82, 2.09, 0.69], [6.86, 10.4, 2.39], [9.89, 1.78, 7.66], [7.42, 6.4, 9.65], [0.65, 1.08, 5.02], [3.79, 9.06, 6.09], [4.87, 1.63, 4.38], [3.38, 1.59, 9.74], [5.84, 3.3, 6.3], [4.47, 1.27, 1.96], [6.28, 0.78, 10.24], [9.11, 6.44, 4.97], [10.03, 8.17, 9.05], [3.52, 3.8, 1.39], [6.67, 5.86, 4.71], [8.74, 4.25, 6.35], [9.21, 9.33, 3.94], [1.14, 3.38, 6.5], [1.16, 10.06, 1.59], [7.75, 2.96, 8.86], [10.32, 5.32, 8.88], [0.8, 1.76, 10.4], [2.6, 3.25, 4.39], [1.13, 5.66, 5.53], [6.25, 9.45, 4.62], [3.7, 9.9, 3.42], [9.01, 9.86, 0.66], [2.2, 3.87, 9.52], [9.27, 6.61, 0.66], [8.52, 4.99, 2.56], [5.09, 4.2, 3.13], [4.57, 7.06, 9.08], [5.18, 3.57, 9.77], [8.23, 1.56, 4.68], [4.02, 5.39, 5.33], [4.38, 7.25, 3.32], [1.96, 8.21, 4.65], [3.62, 2.03, 7.28], [1.71, 0.13, 7.28], [5.77, 5.95, 1.21], [0.5, 4.18, 1.18], [3.7, 9.64, 0.81], [10.05, 1.38, 2.84], [8.49, 7.01, 7.45], [5.97, 8.33, 7.41], [0.19, 8.42, 6.24], [6.45, 8.49, 0.41], [8.32, 9.82, 6.84], [2.12, 1.88, 2.4], [10.32, 3.66, 4.0], [7.57, 7.56, 2.63], [6.62, 3.17, 1.32], [3.49, 4.56, 7.51], [2.11, 7.02, 0.28], [0.32, 6.81, 2.83], [6.34, 5.67, 7.28], [4.18, 9.9, 8.75], [6.04, 0.72, 6.82]], "Ti": [[1.9, 3.13, 0.69], [10.13, 0.83, 1.06], [3.91, 2.77, 3.08], [0.4, 7.22, 4.65]], "Y": [[8.26, 2.81, 2.8], [1.96, 6.06, 8.83], [0.36, 8.24, 0.73], [7.84, 2.11, 6.83], [4.21, 7.54, 0.82], [9.83, 3.2, 9.32]]}}, "density": {"method": "The volume that VASP's r²SCAN+rVV10 gave after the learned potential's quench.", "known_error": "It was 4% from the measured density (root mean square) in 45 oxide glasses and dense films.", "g_per_cm3": 3.51}, "thermal_conductivity": {"method": "Calculated by the harmonic theory of Allen and Feldman, in r²SCAN+rVV10 without spin, by our plane-wave PAW DFT code. That relaxed the cell's atoms again at its volume, to 0.003 eV/Å, and found its force constants by perturbation theory, at 500 eV and Γ. They were interpolated to 4×4×4 wavevectors, with the long-ranged forces of the Born charges. A mode's diffusivity sums its couplings to the others by the heat flux, and we gave that sum's delta function a Gaussian's standard deviation of 1.4 meV, which is four spacings of the lower half of the modes. The modes have Bose–Einstein statistics, and the structure is frozen at every temperature. Anharmonicity, the long free paths of sound waves, any electrons' heat and a film's interfaces are left out.", "known_error": "It usually reads low, and it failed its check on films. For about 55 bulk oxide glasses at room temperature, it gave a median 0.8 of the measured value, and 0.65 to 1.1 for eight in ten. About a quarter of those were measured as diffusivities, which we multiplied by our own heat capacities. For 19 oxide and nitride films the median was 0.8 too, but that range was 0.5 to 1.6, and it predicted the changes between one laboratory's films no better than assuming none. In–Zn and In–Ga–Zn oxides read 0.45 to 0.75, and no oxide of Hf or Zr could be checked. Other temperatures are nearly unchecked, and the cold values can be much lower still, as Si₃N₄'s was at 100 K.", "cautions": ["Some of these results are doubtful; see the notes after them."], "at_300_k_w_per_m_k": 1.18, "along_x_y_and_z_at_300_k_w_per_m_k": [1.31, 1.08, 1.17], "by_temperature_w_per_m_k": {"100 K": 0.496, "150 K": 0.748, "200 K": 0.939, "250 K": 1.08, "300 K": 1.18, "400 K": 1.32, "500 K": 1.4, "600 K": 1.44}, "notes_on_the_results": {"cautions": ["In this cell, some interpolated modes away from Γ are imaginary, and are left out.", "In this cell, halving or doubling the Gaussian changes the value at 100 K by 13%."]}}, "dielectric_response": {"method": "Perturbation theory in r²SCAN+rVV10 by our DFT code, on a shifted 2×2×2 mesh, with the ions' part from the harmonic modes at Γ. One soft mode can dominate that part in a cell.", "known_error": "These weren't themselves checked against measurements. In 356 oxide cells both constants were a median 2% above those of a method in VASP, whose static constant erred by about 25% against measured oxides. That one was 1.6 to 1.8 times too high for five of nine films with much La or Zr, and only 0.4 to 0.6 of the four highest measured constants, those of Nb₂O₅, SrTa₂O₆, LaLuO₃ and a bismuth borate.", "electronic_dielectric_constant": 3.18, "static_dielectric_constant": 10.9, "mean_born_charges_e": {"Al": 2.8, "O": -1.99, "Ti": 4.25, "Y": 3.65}}, "run_times": ["r²SCAN+rVV10 relaxation, perturbation theory with a field and Allen–Feldman sums in our DFT code (97 atoms): 369 s on 16 vCPUs (AMD EPYC)."]}